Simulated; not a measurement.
{"formula": "Sr2YAlTe5", "space_group": "Cmc2_1", "property": "Bader charges", "method": {"name": "r²SCAN+rVV10, with Bader's analysis of the density", "program": "our DFT code", "known_error": "In our tests on over 100 crystals, our DFT code's and VASP's mean charges of an element differed by 0.01 e in the median, and by about 0.3 e at most, in perchlorates, where our DFT code's match a calculation with all the electrons."}, "notes": ["Sites are numbered by element in the order of the structure's list, and are given only where an element's atoms differ by 0.05 e or more.", "A Bader charge is not an oxidation state: in a salt it's usually smaller, and in an alloy it also counts how the atoms share the space.", "Our own script averages the atoms' charges, and gives any maximum of the density on a bond between two like atoms of a non-metal or metalloid to those atoms.", "The values leave out spin–orbit coupling.", "The remaining notes are on the crystal's structure and ground state.", "The gap in r²SCAN+rVV10 is typically 20 to 30% too narrow, by our tests.", "With spin–orbit coupling a gap in r²SCAN+rVV10 is usually too narrow, so it needn't be nearer the real one than the gap without."], "structure": {"cell": {"a": 4.361, "b": 19.802, "c": 13.788}, "sites": [["Sr", "4a", 0, 0.1196, 0], ["Sr", "4a", 0, 0.1237, 0.3566], ["Y", "4a", 0, 0.2044, 0.6563], ["Al", "4a", 0, 0.4393, 0.255], ["Te", "4a", 0, 0.0429, 0.6451], ["Te", "4a", 0, 0.2945, 0.0046], ["Te", "4a", 0, 0.3124, 0.3172], ["Te", "4a", 0, 0.3554, 0.6767], ["Te", "4a", 0, 0.5014, 0.4177]], "relaxed_in": "r²SCAN+rVV10", "starting_structure": "a calculated one from the Alexandria database"}, "values": {"mean_charges_e": {"Sr": 1.5, "Y": 1.86, "Al": 1.97, "Te": -1.37}, "charges_of_unlike_sites_e": {"Te1": -1.35, "Te2": -1.32, "Te3": -1.39, "Te4": -1.38, "Te5": -1.39}, "mean_basin_volumes_Å3": {"Sr": 20.7, "Y": 16.4, "Al": 8.4, "Te": 46.3}}, "ground_state": {"method": "r²SCAN+rVV10", "program": "our DFT code", "energy_above_hull_meV_per_atom": 9, "magnetic_order": "none"}, "run_times": {"this_property": ["Our DFT code, r²SCAN+rVV10 single point with Bader charges (18 atoms, 80 k-points): 36 s on 16 vCPUs (AMD EPYC)."]}}